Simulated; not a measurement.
{"formula": "K2TeI6", "space_group": "P2_1/c", "property": "point defect", "of": {"defect": "I vacancy", "site": ["I", "4e", 0.1636, 0.0047, 0.2533]}, "method": {"name": "DD-RSH-CAM supercell at one k-point, with the atoms held where r²SCAN+rVV10 left them after a search in PBEsol, and corrected for its size", "program": "VASP 6.6.1, with our DFT code for the band gap and the permittivities, and pydefect 0.10.1 for the correction", "known_error": "Seven anion vacancies' levels were 0.2 eV from measured ones on average."}, "notes": ["Charges from +1 to −1 were calculated, in a supercell of 54 atoms whose images lie 11.4 Å apart. There, at one mean-value k-point, away from Γ, VASP relaxed nine defect structures with PBEsol, and then, with r²SCAN+rVV10, the best at each charge that the defect held. A relaxation stops, often at its first step in the second functional, once it is predicted to gain under 4 meV more in the first or 8 meV in the second, and that gain is counted. One that runs out of steps may have up to 50 meV left. The size correction (after Kumagai and Oba) uses a static permittivity of 8.2 to 8.8 by axis. Of three sites it is on the one that is lowest at a charge of +1, by 0.10 and 0.11 eV in PBEsol. Its other charges were started only there, and on another site its levels may differ.", "The remaining notes are on the crystal's structure and ground state.", "The gap of a halide in r²SCAN+rVV10 is typically 25 to 35% too narrow, by our tests.", "With spin–orbit coupling a gap in r²SCAN+rVV10 is usually too narrow, so it needn't be nearer the real one than the gap without."], "caution": "The crystal's structure or ground state is in some doubt; see the notes after the results.", "structure": {"cell": {"a": 7.889, "b": 8.269, "c": 13.759, "beta": 124.45}, "sites": [["K", "4e", 0.2818, 0.0854, 0.7532], ["Te", "2a", 0, 0, 0], ["I", "4e", 0.1636, 0.0047, 0.2533], ["I", "4e", 0.2307, 0.6976, 0.0382], ["I", "4e", 0.3529, 0.1968, 0.0466]], "relaxed_in": "r²SCAN+rVV10", "starting_structure": "a calculated one from the Materials Project"}, "values": {"host_band_gap_eV": 2.69, "stable_charges": [1, 0, -1], "transition_levels": [{"charges": "+1/0", "above_valence_band_eV": 1.34, "below_conduction_band_eV": 1.35}, {"charges": "0/-1", "above_valence_band_eV": 1.86, "below_conduction_band_eV": 0.84}]}, "ground_state": {"method": "r²SCAN+rVV10", "program": "our DFT code", "energy_above_hull_meV_per_atom": 0, "magnetic_order": "none"}, "notes_on_the_results": {"notes": ["VASP then ran DD-RSH-CAM on three of the defect's structures and on the perfect cell, with the atoms held. Those are the states that were stable in r²SCAN or might become so, and the hybrid hasn't tested any other charge. The valence-band top is the perfect cell's highest level, moved by r²SCAN's step from its k-point to the true top, and the gap of 2.7 eV is DD-RSH-CAM's by our DFT code. These values leave out spin–orbit coupling, which narrows the ground state's gap by 0.24 eV. DD-RSH-CAM's share of exact exchange falls from 100% at short range to 19% at long range, which is the inverse of the crystal's electronic permittivity, and is half way between at 0.4 Å.", "As the Fermi level rises through the gap, the defect's charge goes from +1 to 0, then −1. (+1/0) lies 1.34 eV above the valence-band top and 1.35 eV below the conduction-band bottom. (0/−1) lies 1.86 eV above the valence-band top and 0.84 eV below the conduction-band bottom.", "Counting from the valence-band top, the study from r²SCAN+rVV10's energies, in HSE06's gap of 2.2 eV, has (+1/0) at 0.96 eV; (0/−1) at 1.51 eV. That puts (+1/0) 1.21 eV and (0/−1) 0.66 eV below HSE06's conduction-band bottom.", "At a charge of +1, its nearest Te (at first 2.95 Å away) moves about 0.25 Å outwards, and its 2 nearest K (at first 3.52 to 3.54 Å away) move about 0.2 Å outwards. At a charge of 0, with one unpaired electron and 96% of the atoms' spin on one Te and one I, its nearest Te (at first 2.95 Å away) moves about 0.2 Å inwards, and its 2 nearest K (at first 3.52 to 3.54 Å away) move about 0.05 Å outwards. At a charge of −1, its nearest Te (at first 2.95 Å away) moves about 0.5 Å inwards, and its 2 nearest K (at first 3.52 to 3.54 Å away) move by under 0.05 Å on average.", "The remaining notes are on the crystal's structure and ground state.", "Only estimates put some other structures of this formula higher, so one may still be lower. They rest partly on a stored DFT result in our DFT code's r²SCAN, shifted by a fit to the scale of our DFT code's r²SCAN+rVV10, and partly on a structure that a learned potential relaxed, and DFT didn't.", "The ground state's band edges weren't searched for again with spin–orbit coupling, so its gap with that may be too wide."]}, "run_times": {"this_property": ["Our DFT code, r²SCAN DFPT permittivity and Born charges with their ground state (18 atoms, 24 k-points, further k-points of its own for the field's response): 3.3 min on 16 vCPUs (Intel Xeon).", "Our DFT code, RPA@r²SCAN dielectric matrix at one q-point with its ground state (18 atoms, 1 k-point, 3,087 empty bands, 100 eV screening cutoff): 3.0 min on 16 vCPUs (Intel Xeon).", "Our DFT code, DD-RSH-CAM single point (18 atoms, 18 k-points): 3.9 min on 32 vCPUs (Intel Xeon).", "Our DFT code, DD-RSH-CAM's screened stand-in single point with band energies (18 atoms, 18 k-points, bands at 4 k-points): 7.7 min on 32 vCPUs (Intel Xeon).", "Our DFT code, r²SCAN single point (18 atoms, 18 k-points): 20 s on 4 vCPUs (AMD EPYC).", "Our DFT code, r²SCAN single point (18 atoms, 60 k-points): 16 s on 16 vCPUs (AMD EPYC).", "Our DFT code, r²SCAN single point with band energies, 6 runs (18 atoms): from 9 s (36 k-points, bands at 4 k-points) to 25 s (18 k-points, bands at 56 k-points) on 16 vCPUs (AMD EPYC), summing to 86 s.", "Our DFT code, HSE06 single point with band energies (18 atoms, 18 k-points, bands at 4 k-points): 3.4 min on 32 vCPUs (AMD EPYC).", "Our DFT code, r²SCAN DFPT Γ-point phonons, permittivity and Born charges with their ground state (18 atoms, 24 k-points, further k-points of its own for the field's response): 3.5 min on 16 vCPUs (Intel Xeon).", "pydefect, finite-size charge corrections, 10 runs: 2 to 3 s each on 4 vCPUs, summing to 21 s.", "Its runs, timed or not, include those on the perfect crystal, and the semilocal search for the defect's structures."]}}